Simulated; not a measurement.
{"material": "amorphous Al₅₄Y₄₆ oxynitride with 12% N", "nominal_atomic_percent": {"Al": 22.36, "N": 7.03, "O": 51.56, "Y": 19.05}, "how_its_cells_were_made": "The learned potential PET-MAD-S 1.6 cooled 6 melts of about 99 atoms (starting temperature 3600 to 4000 K) at 79 to 88 K/ps, with its pressure corrected to DFT's, to 45% of their starting temperature, and then to 300 K in a few ps. VASP, in r²SCAN+rVV10 without spin, then relaxed each glass's atoms and volume at 0 K. Springs kept the hot anions from pairing. So fast a quench leaves more disorder than a real glass has, and the composition may really crystallise or unmix.", "cell": "Number 3 of 6. One cell's values scatter about the glass's.", "atoms_in_the_cell": {"Al": 22, "N": 7, "O": 51, "Y": 19}, "structure": {"method": "A learned potential's quench, last relaxed in r²SCAN+rVV10 by our DFT code.", "cubic_cell_side_angstrom": 10.891, "positions_angstrom": {"Al": [[8.45, 3.15, 1.92], [6.63, 7.14, 3.58], [2.9, 2.6, 1.36], [9.1, 5.91, 2.34], [4.87, 1.02, 1.9], [6.67, 5.35, 0.88], [8.25, 7.83, 0.3], [7.96, 1.75, 4.26], [9.59, 8.33, 7.22], [0.08, 2.68, 5.47], [6.91, 10.11, 4.12], [7.46, 9.55, 8.95], [0.21, 8.06, 1.55], [2.9, 6.83, 4.17], [4.07, 9.72, 4.07], [5.3, 5.36, 6.07], [1.98, 4.54, 10.07], [9.66, 4.79, 10.51], [4.58, 3.85, 9.88], [5.88, 9.71, 1.31], [10.32, 5.31, 7.47], [0.16, 2.36, 0.5]], "N": [[4.4, 9.08, 0.49], [7.99, 9.19, 7.22], [9.32, 3.06, 0.31], [9.19, 5.26, 8.85], [3.33, 0.94, 0.83], [5.45, 10.51, 3.0], [8.38, 6.0, 0.68]], "O": [[1.18, 2.89, 10.03], [1.2, 6.8, 4.51], [5.85, 6.37, 2.11], [2.26, 8.1, 7.97], [4.61, 3.73, 5.46], [0.47, 5.3, 0.03], [6.78, 3.78, 1.66], [3.78, 6.26, 5.57], [1.35, 3.43, 4.53], [1.24, 2.96, 1.8], [2.78, 0.06, 3.81], [6.27, 5.82, 4.67], [6.72, 4.51, 6.93], [10.68, 9.34, 6.14], [3.76, 1.46, 6.94], [10.44, 8.59, 8.7], [3.91, 9.52, 5.81], [8.62, 9.83, 3.85], [5.52, 2.49, 9.34], [8.44, 10.59, 10.05], [7.0, 0.61, 5.24], [2.12, 10.81, 8.89], [1.67, 8.21, 0.67], [3.14, 5.58, 2.87], [10.51, 0.99, 8.22], [7.12, 3.25, 4.35], [7.38, 7.94, 9.71], [9.62, 6.71, 6.44], [5.37, 6.65, 7.44], [9.52, 1.8, 5.03], [3.4, 8.27, 3.24], [0.13, 0.58, 0.79], [2.85, 6.2, 10.03], [5.76, 5.16, 10.28], [8.31, 1.51, 2.55], [0.18, 9.35, 2.71], [7.65, 1.54, 7.87], [6.22, 8.53, 4.57], [9.37, 4.31, 3.0], [7.42, 8.85, 1.51], [5.79, 10.04, 8.6], [6.09, 0.54, 0.61], [10.65, 6.65, 2.4], [10.17, 4.06, 6.25], [9.86, 8.54, 0.44], [3.44, 3.94, 0.36], [4.15, 2.48, 2.75], [1.19, 1.47, 6.14], [3.27, 4.01, 8.67], [1.04, 5.46, 8.15], [8.38, 6.79, 3.67]], "Y": [[10.28, 8.07, 4.41], [8.28, 4.82, 5.27], [9.05, 0.35, 6.7], [10.75, 10.49, 9.69], [2.19, 10.22, 1.83], [9.2, 10.44, 1.87], [3.7, 7.11, 1.0], [4.18, 10.73, 9.9], [1.94, 9.86, 6.82], [7.55, 1.73, 9.98], [7.14, 5.94, 8.69], [1.04, 4.84, 2.99], [3.07, 6.18, 7.68], [1.88, 1.98, 8.16], [5.69, 8.74, 6.8], [0.89, 7.22, 9.62], [5.81, 2.32, 7.02], [3.03, 2.01, 4.93], [5.24, 4.27, 3.36]]}}, "density": {"method": "The volume that VASP's r²SCAN+rVV10 gave after the learned potential's quench.", "known_error": "It was 4% from the measured density (root mean square) in 45 oxide glasses and dense films.", "g_per_cm3": 4.11}, "thermal_conductivity": {"method": "Calculated by the harmonic theory of Allen and Feldman, in r²SCAN+rVV10 without spin, by our plane-wave PAW DFT code. That relaxed the cell's atoms again at its volume, to 0.003 eV/Å, and found its force constants by perturbation theory, at 500 eV and Γ. They were interpolated to 4×4×4 wavevectors, with the long-ranged forces of the Born charges. A mode's diffusivity sums its couplings to the others by the heat flux, and we gave that sum's delta function a Gaussian's standard deviation of 1.3 meV, which is four spacings of the lower half of the modes. The modes have Bose–Einstein statistics, and the structure is frozen at every temperature. Anharmonicity, the long free paths of sound waves, any electrons' heat and a film's interfaces are left out.", "known_error": "It usually reads low, and it failed its check on films. For about 55 bulk oxide glasses at room temperature, it gave a median 0.8 of the measured value, and 0.65 to 1.1 for eight in ten. About a quarter of those were measured as diffusivities, which we multiplied by our own heat capacities. For 19 oxide and nitride films the median was 0.8 too, but that range was 0.5 to 1.6, and it predicted the changes between one laboratory's films no better than assuming none. In–Zn and In–Ga–Zn oxides read 0.45 to 0.75, and no oxide of Hf or Zr could be checked. Other temperatures are nearly unchecked, and the cold values can be much lower still, as Si₃N₄'s was at 100 K.", "at_300_k_w_per_m_k": 0.91, "along_x_y_and_z_at_300_k_w_per_m_k": [0.927, 0.92, 0.884], "by_temperature_w_per_m_k": {"100 K": 0.438, "150 K": 0.618, "200 K": 0.749, "250 K": 0.843, "300 K": 0.91, "400 K": 0.996, "500 K": 1.04, "600 K": 1.07}}, "dielectric_response": {"method": "Perturbation theory in r²SCAN+rVV10 by our DFT code, on a shifted 2×2×2 mesh, with the ions' part from the harmonic modes at Γ. One soft mode can dominate that part in a cell.", "known_error": "These weren't themselves checked against measurements. In 356 oxide cells both constants were a median 2% above those of a method in VASP, whose static constant erred by about 25% against measured oxides. That one was 1.6 to 1.8 times too high for five of nine films with much La or Zr, and only 0.4 to 0.6 of the four highest measured constants, those of Nb₂O₅, SrTa₂O₆, LaLuO₃ and a bismuth borate.", "electronic_dielectric_constant": 3.53, "static_dielectric_constant": 15.1, "mean_born_charges_e": {"Al": 2.6, "N": -2.4, "O": -2.15, "Y": 3.65}}, "run_times": ["r²SCAN+rVV10 relaxation, perturbation theory with a field and Allen–Feldman sums in our DFT code (99 atoms): 472 s on 16 vCPUs (AMD EPYC)."]}